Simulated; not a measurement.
{"formula": "HfAl2", "space_group": "P6_3/mmc", "property": "an error bar on a formation energy", "method": {"name": "BEEF-vdW's ensemble, starting from the crystal as relaxed in r²SCAN", "program": "VASP 6.6.1", "settings": {"compare": "elements"}, "run_in": "BEEF-vdW", "as_run": ["Energies in BEEF-vdW, by VASP. Each spread is one standard deviation over its ensemble of functionals, with the structures and densities held.", "The crystal was relaxed again in BEEF-vdW, and its volume grew by 1.1%."], "by_quantity": ["formation energy: BEEF-vdW, with its ensemble's spread"], "in_general": "The crystal, its elements and competing phases are relaxed in BEEF-vdW, which has an ensemble of variants (Wellendorff et al., 2012). All variants are GGAs with the same dispersion, so their spread misses shared errors. Of our 124 nonmagnetic compounds, 65% had a measured enthalpy within one spread. BEEF-vdW's formation enthalpies averaged 0.18 eV per atom too shallow for insulators, 0.12 for carbides, nitrides and borides, and about right for intermetallics. VASP gives the energies, their parts, forces and stresses, and ASE makes the ensemble's members from the parts. Our own scripts step the structures to their minima, take differences between phases, and work out the members' spread and shares."}, "notes": ["Energies in BEEF-vdW, by VASP. Each spread is one standard deviation over its ensemble of functionals, with the structures and densities held.", "It wasn't set against any competing phase."], "structure": {"cell": {"a": 5.232, "c": 8.645}, "sites": [["Hf", "4f", "1/3", "2/3", 0.0643], ["Al", "2a", 0, 0, 0], ["Al", "6h", 0.8292, 0.6584, 0.25]], "relaxed_in": "r²SCAN", "starting_structure": "a calculated one from the Materials Project"}, "values": {"formation_energy_in_BEEF-vdW_in_eV_per_atom": -0.455, "spread_of_the_formation_energy_over_BEEF-vdW's_ensemble_in_eV_per_atom": 0.042}, "notes_on_the_results": {"notes": ["The crystal was relaxed again in BEEF-vdW, and its volume grew by 1.1%.", "Formation energy: −0.455 eV per atom, with a spread of 0.042, from hcp Hf (space group P6_3/mmc) and fcc Al (space group Fm-3m)."], "on_the_method": {"uncertainty_of_the_calculation": {"formation energy": "0.04 eV per atom"}}}, "run_times": {"this_calculation": ["VASP, BEEF-vdW single point, 2 runs (12 atoms): 28 s (48 k-points, light settings) and 66 s (320 k-points) on 16 vCPUs (AMD EPYC).", "The learned potential PET-OMat, finite-difference Hessian to precondition DFT's relaxation, 2 runs (12 atoms): 10 s each on 4 vCPUs (AMD EPYC).", "VASP, BEEF-vdW relaxation, 2 runs (12 atoms): 2.2 min (144 k-points, 3 steps) and 3.1 min (320 k-points, 4 steps) on 16 vCPUs (AMD EPYC).", "VASP, BEEF-vdW single point with its error ensemble, 3 runs: from 16 s (1 atom, 19×19×19 k-mesh) to 77 s (2 atoms, 3,179 k-points) on 16 vCPUs (AMD EPYC), summing to 2.8 min.", "Together these used 2.6 vCPU-hours."]}}